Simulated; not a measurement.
{"formula": "BaTe2F10", "space_group": "C2/c", "property": "point defect", "of": {"defect": "Al on Te's site"}, "method": {"name": "r²SCAN+rVV10 supercell at one k-point, searched from several starting structures in PBEsol, corrected for its size, and set against HSE06's band edges", "program": "VASP 6.6.1, with our DFT code for the band edges and the permittivity, and pydefect 0.10.1 for the correction", "known_error": "Twenty-four acceptors' levels were 0.26 eV from measured ones on average, and mostly too deep; formation energies were 0.5 eV off for Schottky and Frenkel pairs, nearly all in halides, and a like calculation of neutral oxygen vacancies was 0.8 eV off."}, "notes": ["Charges from +3 to −3 were calculated, in a supercell of 78 atoms whose images lie 10.0 Å apart. There, at one mean-value k-point, away from Γ, VASP relaxed 19 defect structures with PBEsol, and then, with r²SCAN+rVV10, the best at each charge that the defect held. A relaxation stops, often at its first step in the second functional, once it is predicted to gain under 4 meV more in the first or 8 meV in the second, and that gain is counted. One that runs out of steps may have up to 50 meV left. The size correction (after Kumagai and Oba) uses a static permittivity of 6.4 to 10.0 by axis.", "Only the nearest neighbours are listed, so longer bonds may be left out.", "The remaining notes are on the crystal's structure and ground state.", "The gap of a halide in r²SCAN+rVV10 is typically 25 to 35% too narrow, by our tests."], "caution": "Some of these results are doubtful; see the notes after them.", "values": {"stable_charges": null, "transition_levels": null, "formation_energy_with_fermi_level_at_valence_band_top_eV": null, "formation_energy_with_fermi_level_in_mid_gap_eV": null}, "structure": {"cell": {"a": 17.112, "b": 4.816, "c": 9.992, "beta": 111.54}, "sites": [["Ba", "4e", 0, 0.04, 0.25], ["Te", "8f", 0.1606, 0.452, 0.5642], ["F", "8f", 0.061, 0.2538, 0.555], ["F", "8f", 0.0737, 0.4389, 0.8695], ["F", "8f", 0.1094, 0.2747, 0.1522], ["F", "8f", 0.1676, 0.0968, 0.4625], ["F", "8f", 0.2024, 0.2612, 0.7485]], "relaxed_in": "r²SCAN+rVV10", "starting_structure": "a calculated one from the Materials Project"}, "ground_state": {"method": "r²SCAN+rVV10", "program": "our DFT code", "energy_above_hull_meV_per_atom": 0, "magnetic_order": "none"}, "notes_on_the_results": {"notes": ["The band edges are HSE06's, by our DFT code, 6.6 eV apart. Aligned by the mean electrostatic potential, HSE06's valence-band top lies 0.64 eV below r²SCAN+rVV10's, and its conduction-band bottom 0.41 eV above r²SCAN+rVV10's, whose gap is 5.51 eV with the supercell's settings. These values leave out spin–orbit coupling, which narrows the ground state's gap by 0.10 eV. Unless it is said below, a deep level stays put while those edges move, so its depth changes by that edge's shift.", "The defect's levels aren't settled, since at a charge of +3 the whole cell rearranged. Started from the same rearrangement, the perfect supercell gains nothing that matters in PBEsol, so the rearrangement is the defect's own, and reaches too far for this cell.", "The study goes on without counting those runs of the defect, so none of the numbers below is settled. That leaves no calculated state at a charge of +3, though one there may be stable. It may lie far lower, so any formation energy below may be far too high, and any charge beyond those that were calculated is a guess. As the Fermi level rises through the gap, the defect's charge goes from 0 to −1, then −2, then −3. (0/−1) isn't settled: at a charge of 0, its hole might trap itself in so polar a crystal, and no distortion that would trap it was calculated. (−1/−2) lies 5.44 eV above the valence-band top and 1.12 eV below the conduction-band bottom. (−2/−3) lies 5.55 eV above the valence-band top and 1.01 eV below the conduction-band bottom: its hole traps itself on a single Te (one with 4 F neighbours). That comes from the closed shell's own orbital, counted from the band edge, which avoids the self-interaction that spreads such a carrier. This level moves with that edge, so HSE06's shift is no part of its depth. It isn't known whether the defect can turn positive.", "At a charge of −3, it has 5 F at 1.75 to 1.80 Å, where Te had 5 F at 1.92 to 2.04 Å, and lies 0.5 Å off the site, and one F atom has moved 1.0 Å off its site. At a charge of −1, it has 5 F at 1.73 to 1.81 Å, where Te had 5 F at 1.92 to 2.04 Å, and lies 0.6 Å off the site. At a charge of −2 the defect has the trapped hole. 62% of its orbital is on one Te, with 12% on one F nearby. The Te's 4 bonds to F, of 2.08 to 2.33 Å, shorten by between 0.00 and 0.24 Å. Another bond of 2.24 Å, between one F and one Te, lengthens by 0.27 Å.", "Formation energy, not settled: 0.61 eV with the Fermi level in mid-gap (3.64 eV or less at the valence-band top and −4.80 eV at the conduction-band bottom), under the conditions of growth that favour the defect most, with chemical potentials, counted from the elements at 0 K, of −9.67 eV for Al and −3.65 eV for Te, in equilibrium with solid AlF₃ from the Materials Project, solid TeF₆ from the Materials Project and solid BaAlF₅ from the Materials Project. Where the energy is below zero, the defect would form until it had moved the Fermi level.", "At a charge of −2 the defect can capture an electron from the conduction-band bottom, which frees 1.01 eV. Its luminescence isn't settled, since its levels aren't, so these numbers are only for information. The atoms then move, by 4.4 amu^½ Å in mass-weighted distance, and give 1.41 eV to phonons, which is more than that, so it gives off no light. Of that relaxation, 0.86 eV is the correction for the cell's size, mostly for the ions' polarisation beyond it. The motion and its forces are only those within the cell. By the forces that set off that motion, the phonons' mean energy is 48 meV, and so the Huang–Rhys factor is 29. The two states' parabolas cross 0.03 eV up, which is the classical barrier to capture without light. Any error in HSE06's gap passes into these energies.", "At a charge of +3 at least one starting structure didn't settle, or rearranged the whole cell, and is left out.", "These further numbers aren't settled. A state at a charge of +3 isn't counted, since the whole cell rearranged. States at a charge of +1 and 0 aren't counted, since this method can't put a further, loosely held hole on the same footing as the trapped first one. If they are counted, then by r²SCAN+rVV10's own states, at +3, +2, +1, 0, −1, −2 and −3, without the trapped one, (+3/+1) lies 1.19 eV above the valence-band top, the metastable (0/−1) lies 1.24 eV above the valence-band top and (+1/−1) lies 1.76 eV above the valence-band top."]}, "run_times": {"this_property": ["Our DFT code, r²SCAN single point (26 atoms, 30 k-points): 13 s on 4 vCPUs (AMD EPYC).", "Our DFT code, r²SCAN single point (26 atoms, 108 k-points): 18 s on 16 vCPUs (AMD EPYC).", "Our DFT code, r²SCAN single point with band energies, 3 runs (26 atoms, 30 k-points): from 12 s (bands at 33 k-points) to 14 s (bands at 67 k-points) on 16 vCPUs (AMD EPYC), summing to 39 s.", "Our DFT code, HSE06 single point with band energies (26 atoms, 16 k-points, bands at 4 k-points): 2.2 min on 16 vCPUs (AMD EPYC).", "Our DFT code, r²SCAN single point with band energies (26 atoms, 60 k-points, bands at 4 k-points): 23 s on 4 vCPUs (Intel Xeon 6975P-C).", "Our DFT code, r²SCAN DFPT Γ-point phonons, permittivity and Born charges with their ground state (26 atoms, 30 k-points, further k-points of its own for the field's response): 77 s on 16 vCPUs (AMD EPYC).", "pydefect, finite-size charge corrections, 28 runs: 2 to 5 s each on 4 vCPUs, summing to 82 s.", "Its runs, timed or not, include those on the perfect crystal, and any on an element, but not those behind its hull of competing phases."]}}